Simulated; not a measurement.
{"formula": "KTl2SbBr6", "space_group": "R3", "property": "electric field gradients and quadrupole couplings", "method": {"name": "r²SCAN+rVV10", "program": "dft", "known_error": "In our tests on 74 crystals, 83 quadrupole couplings of various elements lay typically 10% from the measured ones, and within 25% four times in five, though small ones can be far off."}, "notes": ["The gradients are for atoms at rest. Vzz is the tensor's principal value of largest size. A coupling is the size of eQVzz/h, for the isotope's tabulated quadrupole moment Q (Stone, IAEA, INDC(NDS)-0833, 2021). A site's number counts its element's sites in the structure's order.", "Spin–orbit coupling is left out, which can move the gradients at and beside Tl and Sb. In our tests it moved some heavy elements' by next to nothing, and Bi's in Bi₂Se₃ by over half.", "We haven't compared a gradient at Tl1 and Tl2 with measurement, so the known error doesn't cover it.", "The remaining notes are on the crystal's structure and ground state.", "Without spin–orbit coupling, the gap in r²SCAN+rVV10 of a halide of Tl or Pb is typically about 10% too narrow.", "With spin–orbit coupling a gap in r²SCAN+rVV10 is usually too narrow, so it needn't be nearer the real one than the gap without."], "caution": "The crystal's structure or ground state is in some doubt; see the notes after the results.", "structure": {"cell": {"a": 8.205, "c": 18.648}, "sites": [["K", "3a", 0, 0, 0], ["Tl", "3a", 0, 0, 0.224], ["Tl", "3a", 0, 0, 0.7414], ["Sb", "3a", 0, 0, 0.5139], ["Br", "9b", 0.0226, 0.7445, 0.6058], ["Br", "9b", 0.0713, 0.3459, 0.1019]], "relaxed_in": "r²SCAN+rVV10", "starting_structure": "a calculated one from the Alexandria database"}, "values": {"sites": {"K": {"Vzz_1e21_V_per_m2": 1.21, "asymmetry": 0.0, "isotope": "39K", "quadrupole_coupling_size_MHz": 1.76, "highest_NQR_line_MHz": 0.88}, "Tl1": {"Vzz_1e21_V_per_m2": 6.09, "asymmetry": 0.0}, "Tl2": {"Vzz_1e21_V_per_m2": 4.03, "asymmetry": 0.0}, "Sb": {"Vzz_1e21_V_per_m2": -0.17, "asymmetry": 0.0, "isotope": "121Sb", "quadrupole_coupling_size_MHz": 2.24, "highest_NQR_line_MHz": 0.671}, "Br1": {"Vzz_1e21_V_per_m2": 22.1, "asymmetry": 0.26, "Vzz_axis": "towards a neighbouring Sb", "isotope": "79Br", "quadrupole_coupling_size_MHz": 165, "highest_NQR_line_MHz": 83.2}, "Br2": {"Vzz_1e21_V_per_m2": 20.2, "asymmetry": 0.16, "Vzz_axis": "towards a neighbouring Sb", "isotope": "79Br", "quadrupole_coupling_size_MHz": 151, "highest_NQR_line_MHz": 75.8}}}, "ground_state": {"method": "r²SCAN+rVV10", "program": "dft", "energy_above_hull_meV_per_atom": 51, "magnetic_order": "none"}, "notes_on_the_results": {"notes": ["By Löwdin's projections, Br1's p orbital along the axis of Vzz holds 1.67 electrons, and the two across it 1.88 each on average; Br2's p orbital along the axis of Vzz holds 1.68 electrons, and the two across it 1.88 each on average. These counts move charge from anions to cations, so they compare only between sites with like neighbours, and to about 0.03 electron. In our tests such counts followed large changes of a gradient, but not always those of about 10%.", "The remaining notes are on the crystal's structure and ground state.", "The crystal's relaxation moved far from the starting structure."]}, "run_times": {"this_property": ["r²SCAN+rVV10 single point with electric field gradients (10 atoms, 5×5×5 k-mesh): 15 s on 4 vCPUs (AMD EPYC).", "r²SCAN+rVV10 single point (10 atoms, 5×5×5 k-mesh): 46 s on 4 vCPUs (Intel Xeon).", "Together these used 4.1 vCPU-minutes."]}}